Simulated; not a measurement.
{"formula": "Cu2Sc2Ge4O13", "space_group": "P2_1/m", "property": "electronic permittivity and Born charges", "method": {"name": "HSE06 perturbation theory, with the ions held, on the structure from r²SCAN, in its magnetic order", "program": "dft", "known_error": "In our tests of HSE06 on 15 magnetic insulators, beside four in which it gave no value or didn't finish, the electronic permittivity was typically 6% from the measured one, and no crystal's mean error was much over 10%, except in two compounds of Eu, whose values were 20 and 51% too high."}, "notes": ["The indices and the reflectance, at normal incidence, hold well below the gap and above the vibrations, and the polarisability is by Clausius and Mossotti's relation. A single permittivity is a mean over directions, and the single index and the reflectance follow from the mean electronic permittivity. The principal indices are listed lowest first, and the birefringence is their spread.", "Tensors have x along a and y in the plane of a and b, and a Born tensor is that of the atom at its site's listed position, with a row for each direction of the field. An element's sites are numbered in the structure's order.", "The structure's stability wasn't tested in HSE06.", "The remaining notes are on the crystal's structure and ground state.", "r²SCAN can choose the wrong magnetic order, or give one to a crystal that really has none."], "caution": "The crystal's structure or ground state is in some doubt; see the notes after the results.", "values": {"electronic_permittivity": 3.34, "refractive_index": 1.83, "principal_refractive_indices": [1.786, 1.804, 1.887], "birefringence": 0.1, "reflectance_below_the_gap": 0.085, "electronic_polarisability_Å3_per_formula_unit": 27.5, "electronic_permittivity_tensor": [[3.19, 0, -0.01], [0, 3.26, 0], [-0.01, 0, 3.56]], "born_charges_e": [{"site": "Cu", "mean": 1.93, "tensor": [[1.75, -0.19, 0.02], [-0.58, 1.56, -0.05], [0.05, -0.01, 2.47]]}, {"site": "Sc", "mean": 3.77, "tensor": [[3.33, -0.19, 0.06], [0.01, 3.78, -0.1], [-0.1, -0.01, 4.21]]}, {"site": "Ge1", "mean": 3.72, "tensor": [[3.72, 0, -0.36], [0, 3.39, 0], [0.13, 0, 4.04]]}, {"site": "Ge2", "mean": 3.42, "tensor": [[3.55, 0, 0.39], [0, 3.15, 0], [-0.02, 0, 3.57]]}, {"site": "Ge3", "mean": 3.25, "tensor": [[2.85, 0, -0.03], [0, 3.54, 0], [0.01, 0, 3.34]]}, {"site": "Ge4", "mean": 3.51, "tensor": [[3.24, 0, -0.35], [0, 3.77, 0], [-0.2, 0, 3.52]]}, {"site": "O1", "mean": -2.2, "tensor": [[-2.51, 0, -0.77], [0, -2.07, 0], [-0.71, 0, -2.03]]}, {"site": "O2", "mean": -1.77, "tensor": [[-1.58, 0, -0.26], [0, -1.27, 0], [-0.07, 0, -2.47]]}, {"site": "O3", "mean": -1.8, "tensor": [[-1.57, 0, 0.14], [0, -1.37, 0], [0.01, 0, -2.48]]}, {"site": "O4", "mean": -1.99, "tensor": [[-1.84, 0, 1.11], [0, -1.27, 0], [0.94, 0, -2.85]]}, {"site": "O5", "mean": -2.18, "tensor": [[-2.39, 0, -0.69], [0, -2.12, 0], [-0.76, 0, -2.03]]}, {"site": "O6", "mean": -1.97, "tensor": [[-1.58, -0.62, 0.01], [-0.81, -2.33, -0.32], [0.02, -0.23, -2.01]]}, {"site": "O7", "mean": -1.68, "tensor": [[-1.45, -0.47, 0], [-0.74, -1.88, -0.01], [-0.03, 0.02, -1.7]]}, {"site": "O8", "mean": -2.14, "tensor": [[-1.93, -0.72, 0.17], [-0.67, -2.24, -0.49], [0.22, -0.38, -2.26]]}, {"site": "O9", "mean": -1.88, "tensor": [[-1.86, -0.48, 0.14], [-0.71, -1.77, -0.1], [0.19, -0.15, -2.03]]}]}, "structure": {"cell": {"a": 4.909, "b": 8.733, "c": 12.343, "beta": 95.83}, "sites": [["Cu", "4f", 0.0473, 0.0028, 0.1233], ["Sc", "4f", 0.0472, 0.5607, 0.3723], ["Ge", "2e", 0.3997, 0.25, 0.4856], ["Ge", "2e", 0.5048, 0.25, 0.7682], ["Ge", "2e", 0.6052, 0.25, 0.0071], ["Ge", "2e", 0.6698, 0.25, 0.2473], ["O", "2e", 0.209, 0.25, 0.6773], ["O", "2e", 0.3595, 0.25, 0.894], ["O", "2e", 0.44, 0.25, 0.1269], ["O", "2e", 0.4513, 0.25, 0.3475], ["O", "2e", 0.7111, 0.25, 0.5671], ["O", "4f", 0.1271, 0.585, 0.7495], ["O", "4f", 0.1944, 0.5848, 0.9958], ["O", "4f", 0.21, 0.0821, 0.4959], ["O", "4f", 0.2894, 0.5871, 0.2403]], "relaxed_in": "r²SCAN", "starting_structure": "a measured one from the Crystallography Open Database"}, "ground_state": {"method": "r²SCAN", "program": "dft", "energy_above_hull_meV_per_atom": 16, "magnetic_order": "antiferromagnetic"}, "notes_on_the_results": {"notes": ["The remaining notes are on the crystal's structure and ground state.", "Without a U, the gap in r²SCAN of a compound with moments on an open d shell can be several times too narrow."]}, "run_times": {"this_property": ["HSE06 single point (42 atoms, 8 k-points, spin-polarised): 2.9 min on 16 vCPUs (Intel Xeon).", "HSE06 DFPT permittivity and Born charges with their ground state (42 atoms, 8 k-points, further k-points of its own for the field's response, spin-polarised): 14 min on 32 vCPUs (Intel Xeon).", "Together these used 8.3 vCPU-hours."]}}